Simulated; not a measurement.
{"formula": "SrPb3Se4", "space_group": "I4/mmm", "property": "electric field gradients and quadrupole couplings", "method": {"name": "r²SCAN+rVV10", "program": "dft", "known_error": "In our tests on 74 crystals, 83 quadrupole couplings of various elements lay typically 10% from the measured ones, and within 25% four times in five, though small ones can be far off."}, "notes": ["The gradients are for atoms at rest. Vzz is the tensor's principal value of largest size. A coupling is the size of eQVzz/h, for the isotope's tabulated quadrupole moment Q (Stone, IAEA, INDC(NDS)-0833, 2021). A site's number counts its element's sites in the structure's order.", "Spin–orbit coupling is left out, which can move the gradients at and beside Pb. In our tests it moved some heavy elements' by next to nothing, and Bi's in Bi₂Se₃ by over half.", "We haven't compared a gradient at Pb1 and Pb2 with measurement, so the known error doesn't cover it.", "The remaining notes are on the crystal's structure and ground state.", "The ground state's two gaps alone don't show whether spin–orbit coupling has inverted the bands.", "Without spin–orbit coupling, the gap in r²SCAN+rVV10 of a compound of Pb, Bi or Po can be far wider than the real one, as it is in PbTe and Bi₂Te₃.", "With spin–orbit coupling a gap in r²SCAN+rVV10 is usually too narrow, unless the bands are inverted, so it needn't be nearer the real one than the gap without."], "values": {"sites": {"Sr": {"Vzz_1e21_V_per_m2": 0.91, "asymmetry": 0.0, "Vzz_axis": "along c (towards a neighbouring Se)", "isotope": "87Sr", "quadrupole_coupling_size_MHz": 6.69, "highest_NQR_line_MHz": 1.11}, "Pb1": {"Vzz_1e21_V_per_m2": 2.75, "asymmetry": 0.0}, "Pb2": {"Vzz_1e21_V_per_m2": 0.39, "asymmetry": 0.0}, "Se1": {"Vzz_1e21_V_per_m2": -15.2, "asymmetry": 0.02}, "Se2": {"Vzz_1e21_V_per_m2": -8.15, "asymmetry": 0.0}}}, "structure": {"cell": {"a": 6.166, "c": 12.347}, "sites": [["Sr", "2a", 0, 0, 0], ["Pb", "2b", 0, 0, 0.5], ["Pb", "4d", 0, 0.5, 0.25], ["Se", "4c", 0, 0.5, 0], ["Se", "4e", 0, 0, 0.2509]], "relaxed_in": "r²SCAN+rVV10", "starting_structure": "a guess, made by putting other elements into another crystal's structure, and relaxing or resizing it with learned potentials"}, "ground_state": {"method": "r²SCAN+rVV10", "program": "dft", "energy_above_hull_meV_per_atom": 2, "magnetic_order": "none"}, "run_times": {"this_property": ["r²SCAN+rVV10 single point with electric field gradients (8 atoms, 144 k-points): 20 s on 4 vCPUs (Intel Xeon)."]}}